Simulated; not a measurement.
{"formula": "W3Cr4", "space_group": "I4/mmm", "property": "magnetic ground state among collinear orders", "method": {"name": "r²SCAN", "program": "dft", "known_error": "On metals of V to Ni other than oxides and halides in our tests, it told rightly whether a magnet has a net moment or is an antiferromagnet in 82 of 96, made strong magnets' net moments 14% too large on average, and gave moments to 13 of 22 that have no magnetic order. Its competing phases and elements may have used any of our builds. Put on one zero, their energies agreed within 0.13 meV per atom in nine of ten, but about one magnetic run in fifty ended in another state."}, "notes": ["The moments are spins alone, and a site's is that within a sphere whose radius is about 0.4 of its atom's shortest bond.", "A label such as W1 counts that element's sites, in the structure's order.", "The values with spin–orbit coupling rest on a further run, with no atom moved and the spins started along c. All the others leave it out.", "r²SCAN puts the magnetic metals Cr, Fe and Co too low in energy beside many of their compounds, so one that has been made can seem unstable, most of all where that element is among its competing phases.", "Plain r²SCAN's moments in the antiferromagnetic metals that we tested were about right where the measured ones are large, but 1 to 2 μB too high where those are about 2 μB or less. Plain r²SCAN also gives moments, small or large, to many metals that have no magnetic order.", "The magnetic orders were compared without spin–orbit coupling, which is strong on W, and can change which is lowest."], "caution": "Some of these results are doubtful; see the notes after them.", "structure": {"cell": {"a": 3.036, "c": 21.106}, "sites": [["W", "2a", 0, 0, 0], ["W", "4e", 0, 0, 0.2883], ["Cr", "4e", 0, 0, 0.1407], ["Cr", "4e", 0, 0, 0.4297]], "relaxed_in": "r²SCAN", "starting_structure": "a calculated one from the Alexandria database"}, "values": {"magnetic_order": "antiferromagnetic", "kind_of_order_is_decided_in_this_method": true, "net_moment_μB_per_formula_unit": 0.0, "site_moments_μB": {"W1": [0.72, -0.72], "W2": [0.46, -0.46], "Cr1": [1.72, -1.72], "Cr2": [1.69, -1.69]}, "with_spin_orbit": {"sizes_of_spin_moments_μB": {"W": {"from": 0.44, "to": 0.7}, "Cr": 1.7}}, "without_it_on_the_same_k_points": {"sizes_of_spin_moments_μB": {"W": {"from": 0.46, "to": 0.72}, "Cr": 1.7}}, "list_of_orders": [{"order": "the ground state's order (spins opposed in all of the Cr1–Cr2 pairs at 2.54 Å, all of the Cr2–W1 pairs at 2.60 Å and all of the Cr1–Cr1 pairs at 5.13 Å)", "energy_meV_per_magnetic_atom": -49}, {"order": "spins opposed in all of the Cr1–Cr2 pairs at 2.54 Å, all of the Cr2–W1 pairs at 2.60 Å and none of the Cr1–Cr1 pairs at 5.13 Å (0.5 μB on W and 1.2 μB on Cr)", "energy_meV_per_magnetic_atom": -23}, {"order": "spins opposed in all of the Cr1–Cr2 pairs at 2.54 Å and all of the Cr1–Cr1 pairs at 5.13 Å (no moment on W and 0.8 μB on Cr)", "energy_meV_per_magnetic_atom": -3.0}, {"order": "no moments", "energy_meV_per_magnetic_atom": 0}]}, "ground_state": {"method": "r²SCAN", "program": "dft", "energy_above_hull_meV_per_atom": 185}, "notes_on_the_results": {"notes": ["By their coarse meshes of k-points, the list's energies can be several meV off.", "Spins are opposed in all of the Cr1–Cr2 pairs at 2.61 Å and in none of the Cr2–Cr2 pairs at 2.97 Å. The spins form alternating (100) layers, 1.5 Å apart.", "This is the lowest state found from 25 collinear starts. The list's distances and energies, per Cr, are from rougher runs with fewer k-points, on the structure relaxed from parallel spins. With the two compared states relaxed and with the full k-points, this state lies 82 meV per Cr below the state without moments. The list leaves out further states, from −0.2 up."]}}